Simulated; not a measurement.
{"formula": "Bi4FeAl7O18", "space_group": "P2", "property": "band gap", "method": {"name": "HSE06, without phonons or spin–orbit coupling, but for the values that name the coupling", "program": "dft", "known_error": "In our tests on 44 magnetic insulators of 3d metals, HSE06 missed the measured gap, mostly an edge of absorption, by 0.7 eV on average, and was usually too wide."}, "notes": ["Whether the gap is direct is judged in the zone of the magnetic cell, which is twice as large as the crystal's primitive cell and folds its bands.", "Excitations within a partly filled d shell can absorb light far below this gap.", "That is with the moments along c, and is only an estimate, since a magnet's band edges may be other states in the two methods.", "The remaining notes are on the crystal's structure and ground state.", "r²SCAN+U can choose the wrong magnetic order, or give one to a crystal that really has none."], "structure": {"cell": {"a": 7.773, "b": 5.755, "c": 8.173, "beta": 90.15}, "sites": [["Bi", "2e", 0.1747, -0.0027, 0.3319], ["Bi", "2e", 0.3289, 0, 0.8295], ["Fe", "1a", 0, 0.2645, 0], ["Al", "1a", 0, 0.7424, 0], ["Al", "1d", 0.5, 0.2627, 0.5], ["Al", "1d", 0.5, 0.7397, 0.5], ["Al", "2e", 0.15, 0.5048, 0.6583], ["Al", "2e", 0.3552, 0.5027, 0.1626], ["O", "1b", 0, 0.5168, 0.5], ["O", "1c", 0.5, 0.4993, 0], ["O", "2e", 0.1283, 0.7484, 0.7934], ["O", "2e", 0.13, 0.2503, 0.7821], ["O", "2e", 0.1416, 0.5141, 0.0906], ["O", "2e", 0.148, 0.99, 0.0678], ["O", "2e", 0.3584, 0.0004, 0.5658], ["O", "2e", 0.3625, 0.5017, 0.584], ["O", "2e", 0.374, 0.2531, 0.2932], ["O", "2e", 0.3784, 0.7501, 0.2939]], "relaxed_in": "r²SCAN+U (U = 2.5 eV on Fe)", "starting_structure": "a guess, made by putting other elements into another crystal's structure, and relaxing or resizing it with learned potentials"}, "values": {"band_gap_eV": 4.01, "gap_type": "indirect, but nearly direct", "least_direct_gap_eV": 4.03, "band_gap_with_spin_orbit_eV": 3.95, "sizes_of_the_largest_moments_within_atomic_spheres_μB": {"Fe": 4.01, "O": 0.11}}, "ground_state": {"method": "r²SCAN+U", "program": "dft", "energy_above_hull_meV_per_atom": 7, "band_gap_eV": 2.97, "band_gap_with_spin_orbit_eV": 2.91, "magnetic_order": "antiferromagnetic"}, "notes_on_the_results": {"notes": ["The gap with spin–orbit coupling is HSE06's, less the 0.06 eV that the coupling takes from the gap in r²SCAN+U on this structure."]}, "run_times": {"this_property": ["HSE06 single point with band energies (60 atoms, 12 k-points, bands at 5 k-points, spin-polarised): 2.3 min on 32 vCPUs (AMD EPYC)."]}}